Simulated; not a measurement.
{"formula": "SrHI", "space_group": "P4/nmm", "property": "relaxed structure and formation energy", "method": {"name": "r²SCAN+rVV10", "program": "dft", "known_error": "On layered crystals in our tests, it missed measured formation enthalpies by 0.08 eV per atom and volumes by 1.9% on average. Its competing phases and elements may have used any of our builds. Put on one zero, their energies agreed within 0.13 meV per atom in nine of ten, but about one magnetic run in fifty ended in another state."}, "notes": ["A learned potential took the relaxation's first steps, and DFT finished it. No distortion of lower symmetry was looked for, except any that an order of spins or orbitals brings, so the crystal may be unstable against one.", "The values with spin–orbit coupling rest on a further run, with no atom moved. All the others leave it out.", "The hull is built from a list of measured and predicted phases of these elements, in the same method. Most of those were relaxed by a learned potential and then loosely by DFT, which in a few left the potential's cell as it was.", "The formation energy leaves out zero-point energy, which matters with so much hydrogen.", "The formation energy is relative to fcc Sr (ferromagnetic in r²SCAN+rVV10, unlike the real metal; the moments lower that metal by about 8 meV per Sr atom), H₂ molecules and solid I₂.", "Our list of phases has no other structure of this formula, so none was compared.", "The gap in r²SCAN+rVV10 is typically 20 to 30% too narrow, by our tests.", "With spin–orbit coupling a gap in r²SCAN+rVV10 is usually too narrow, so it needn't be nearer the real one than the gap without."], "values": {"formation_energy_eV_per_atom": -1.387, "energy_above_hull_meV_per_atom": 0, "cohesive_energy_eV_per_atom": 3.3, "band_gap_eV": 3.65, "gap_is_direct": false, "least_direct_gap_eV": 3.7, "density_g_per_cm3": 4.61, "volume_Å3_per_atom": 25.86, "magnetic_order": "none", "formation_energy_with_spin_orbit_eV_per_atom": -1.378, "band_gap_with_spin_orbit_eV": 3.51, "least_direct_gap_with_spin_orbit_eV": 3.56, "dimensions_of_bonding": 2, "is_polar": false, "nearest_neighbours_Å": {"Sr–H": 2.51, "Sr–I": 3.39}, "neighbours": {"Sr": "4 H at 2.51 Å and 4 I at 3.39 Å [SrH₄I₄ square antiprism; 1 more I at 4.08 Å]", "H": "4 Sr at 2.51 Å", "I": "4 Sr at 3.39 Å"}, "lowest_mixture_of_other_formulas": [{"formula": "Sr2H3I", "space_group": "P-3m1", "share_of_atoms": 0.667, "formation_energy_eV_per_atom": -1.04, "structure_is_from": "the Materials Project"}, {"formula": "SrI2", "space_group": "Pnma", "share_of_atoms": 0.333, "formation_energy_eV_per_atom": -1.944, "structure_is_from": "the Materials Project"}], "energy_above_that_mixture_meV_per_atom": -45}, "measured": ["Measured: density 4.43 g/cm³ (PbClF type, 298 K).", "Measured: volume 26.91 Å³/atom (diffraction)."], "structure": {"origin_choice": 2, "cell": {"a": 4.303, "c": 8.381}, "sites": [["Sr", "2c", 0.25, 0.25, 0.1551], ["H", "2a", 0.75, 0.25, 0], ["I", "2c", 0.25, 0.25, 0.6678]], "relaxed_in": "r²SCAN+rVV10", "before_relaxation": {"source": "a calculated one from the Materials Project", "space_group": "P4/nmm", "origin_choice": 2, "cell": {"a": 4.29, "c": 9.098}, "sites": [["Sr", "2c", 0.25, 0.25, 0.1447], ["H", "2a", 0.75, 0.25, 0], ["I", "2c", 0.25, 0.25, 0.6848]]}}, "notes_on_the_results": {"notes": ["Through its 4 H and 4 I, Sr shares faces with 4 Sr, edges with 4 Sr, and corners with 4 Sr.", "The strongest bonds, judged by their lengths, form layers, and the shortest contact between those is I–I at 4.14 Å.", "No moments survive from a start with parallel spins.", "The band gap is indirect, from Z to M. The least direct gap lies at Z."]}, "run_times": {"relaxation_and_ground_state": ["r²SCAN+rVV10 single point, 2 runs (6 atoms): 6 s (75 k-points) and 8 s (64 k-points, spin-polarised) on 4 vCPUs (AMD EPYC).", "r²SCAN+rVV10 relaxation, 2 runs (6 atoms): 9 s (216 k-points, 2 steps) and 13 s (64 k-points, 6 steps) on 4 vCPUs (AMD EPYC).", "r²SCAN+rVV10 single point with band energies, 2 runs (6 atoms, 64 k-points): 6 s (bands at 13 k-points) and 8 s (bands at 64 k-points) on 4 vCPUs (AMD EPYC).", "r²SCAN+rVV10+SOC single point with band energies (6 atoms, 75 k-points, bands at 11 k-points): 11 s on 4 vCPUs (AMD EPYC).", "r²SCAN+rVV10+SOC single point with band energies (6 atoms, 75 k-points, with a search for the band edges over many further k-points): 7 s on 16 vCPUs (AMD EPYC).", "Together these used 5.9 vCPU-minutes."]}}